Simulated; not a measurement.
{"formula": "ReBr5", "space_group": "P-1", "property": "band gap", "method": {"name": "HSE06, without phonons or spin–orbit coupling", "program": "dft", "known_error": "In our one test on a magnet of a 4d or 5d metal HSE06's gap was about 2 eV wider than the measured one, and in 44 magnetic insulators of 3d metals it missed by 0.7 eV on average."}, "notes": ["The least direct gap is taken within one spin.", "HSE06's band edges were sought on its k-mesh, at points where the ground state's bands lie at or near their edges, and where its own levels pointed to a narrower gap. So a place that symmetry doesn't fix is usually taken from those bands, and is only rough.", "HSE06 with spin–orbit coupling isn't set up here for magnets.", "Spin–orbit coupling, which is left out, may change this gap.", "Coordinates of k are in the reciprocal axes of the conventional cell.", "The remaining notes are on the crystal's structure and ground state.", "The crystal's molecules are separate and have unpaired electrons, so the run could miss a gap that needs those to stay on their own molecules, or the molecules to distort or pair up.", "Without a U, r²SCAN+rVV10 can turn an insulating oxide or halide with moments into a metal.", "The magnetic orders were compared without spin–orbit coupling, which is strong on Re, and can change which is lowest.", "r²SCAN+rVV10 can give a metal moments that are too large, or that the real one lacks, and can choose the wrong order."], "values": {"band_gap_eV": 0.08, "gap_type": "indirect", "valence_top_at": "zone-boundary point k = (0.5, −0.5, 0.5)", "conduction_bottom_at": "zone-boundary point k = (0.5, 0, −0.5)", "least_direct_gap_eV": 0.28, "least_direct_gap_at": "near k = (−0.48, 0.31, 0.35)", "band_gap_with_spin_orbit_eV": null}, "structure": {"cell": {"a": 6.351, "b": 6.876, "c": 9.361, "alpha": 109, "beta": 90.3, "gamma": 116.39}, "sites": [["Re", "2i", 0.1009, 0.2103, 0.2159], ["Br", "2i", 0.0739, 0.8141, 0.5596], ["Br", "2i", 0.1276, 0.6173, 0.8506], ["Br", "2i", 0.2526, 0.1955, 0.9538], ["Br", "2i", 0.3133, 0.0013, 0.244], ["Br", "2i", 0.4458, 0.5845, 0.3421]], "relaxed_in": "r²SCAN+rVV10", "starting_structure": "a calculated one from the Open Quantum Materials Database"}, "ground_state": {"method": "r²SCAN+rVV10", "program": "dft", "energy_above_hull_meV_per_atom": 0, "band_gap_eV": 0.0, "band_gap_with_spin_orbit_eV": 0.0, "magnetic_order": "ferromagnetic"}, "notes_on_the_results": {"notes": ["Both edges belong to the majority spin."]}, "run_times": {"this_property": ["HSE06 single point with band energies, 5 runs (12 atoms, 60 k-points, spin-polarised): from 96 s to 2.3 min (both of those: bands at 15 k-points) on 32 vCPUs (Intel Xeon), summing to 10 min.", "PBEsol+U single point, 6 runs (12 atoms, 12 k-points, spin-polarised): 9 to 17 s each on 4 vCPUs (Intel Xeon), summing to 77 s.", "PBEsol+U search for the lowest filling of the orbitals (12 atoms, 12 k-points, spin-polarised, light settings): 42 s on 4 vCPUs (Intel Xeon).", "Together these used 5.7 vCPU-hours."]}}